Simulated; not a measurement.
{"formula": "Pd4AgAu", "space_group": "Cmmm", "property": "relaxed structure and formation energy", "method": {"name": "r²SCAN", "program": "dft", "known_error": "On alloys and other crystals with few anions or none in our tests, it missed measured formation enthalpies by 0.05 eV per atom and volumes by 1.5% on average. Its competing phases and elements may have used any of our builds. Put on one zero, their energies agreed within 0.13 meV per atom in nine of ten, but about one magnetic run in fifty ended in another state."}, "notes": ["A learned potential took the relaxation's first steps, and DFT finished it. No distortion of lower symmetry was looked for, except any that an order of spins or orbitals brings, so the crystal may be unstable against one.", "The values with spin–orbit coupling rest on a further run, with no atom moved. All the others leave it out.", "The hull is built from a list of measured and predicted phases of these elements, in the same method. Most of those were relaxed by a learned potential and then loosely by DFT, which in a few left the potential's cell as it was.", "In our tests the cohesive energies of 22 transition metals missed by 0.4 eV per atom on average, and a compound carries its elements' errors in proportion.", "The states at the Fermi level are averaged over about 0.1 eV.", "A label such as Pd1 counts that element's sites, in the structure's order.", "The formation energy is relative to fcc Pd (ferromagnetic in r²SCAN, unlike the real metal; the moments lower that metal by about 10 meV per Pd atom), fcc Ag and fcc Au.", "Our list of phases has no other structure of this formula, so none was compared."], "structure": {"cell": {"a": 3.948, "b": 12.048, "c": 3.959}, "sites": [["Pd", "4i", 0, 0.331, 0], ["Pd", "4j", 0, 0.1697, 0.5], ["Ag", "2a", 0, 0, 0], ["Au", "2c", 0.5, 0, 0.5]], "relaxed_in": "r²SCAN", "before_relaxation": {"source": "a calculated one from the Alexandria database", "space_group": "Cmmm", "cell": {"a": 4.004, "b": 12.143, "c": 3.997}, "sites": [["Pd", "4i", 0, 0.3307, 0], ["Pd", "4j", 0, 0.1702, 0.5], ["Ag", "2a", 0, 0, 0], ["Au", "2c", 0.5, 0, 0.5]]}}, "values": {"formation_energy_eV_per_atom": -0.055, "energy_above_hull_meV_per_atom": 14, "cohesive_energy_eV_per_atom": 3.84, "band_gap_eV": 0.0, "states_at_fermi_level_per_eV_per_atom": 0.96, "unenhanced_sommerfeld_coefficient_mJ_per_K2_per_mol_of_atoms": 2.26, "density_g_per_cm3": 12.88, "volume_Å3_per_atom": 15.7, "magnetic_order": "none", "formation_energy_with_spin_orbit_eV_per_atom": -0.059, "band_gap_with_spin_orbit_eV": 0.0, "states_at_fermi_level_with_spin_orbit_per_eV_per_atom": 0.93, "dimensions_of_bonding": 3, "is_polar": false, "nearest_neighbours_Å": {"Pd–Pd": 2.76, "Ag–Au": 2.8}, "neighbours": {"Pd1": "8 Pd (2 at 2.77, 2 at 2.78 and 4 at 2.80 Å), 2 Ag at 2.84 Å and 2 Au at 2.84 Å [cuboctahedron]", "Pd2": "8 Pd (2 at 2.76, 2 at 2.77 and 4 at 2.80 Å), 2 Au at 2.84 Å and 2 Ag at 2.85 Å [cuboctahedron]", "Ag": "4 Au at 2.80 Å and 8 Pd (4 at 2.84 and 4 at 2.85 Å) [cuboctahedron]", "Au": "4 Ag at 2.80 Å and 8 Pd at 2.84 Å [cuboctahedron]"}, "shortest_distances_of_other_pairs_Å": {"Ag–Ag": 3.95, "Au–Au": 3.95}, "lowest_mixture_of_other_formulas": [{"formula": "Pd2AgAu", "space_group": "Imma", "share_of_atoms": 0.667, "formation_energy_eV_per_atom": -0.104, "structure_is_by_analogy": true}, {"formula": "Pd", "share_of_atoms": 0.333}], "energy_above_that_mixture_meV_per_atom": 14}, "notes_on_the_results": {"notes": ["No lower state came from starting with parallel or opposed spins. The first, coarse run had moments, which died in the relaxation."]}, "run_times": {"relaxation_and_ground_state": ["The learned potential PET-MAD, first guess at the structure, which DFT may not use (6 atoms): 16 s on 4 vCPUs (Intel Xeon).", "r²SCAN single point, 12 runs: from 10 s (6 atoms, 324 k-points, light settings) to 32 s (12 atoms, 210 k-points, spin-polarised, light settings) on 4 vCPUs (AMD EPYC), summing to 3.5 min.", "r²SCAN relaxation, 2 runs (6 atoms, 400 k-points, spin-polarised, 5 steps): 12 s each on 16 vCPUs (AMD EPYC).", "r²SCAN single point with band energies (6 atoms, 480 k-points, bands at 358 k-points): 10 s on 16 vCPUs (AMD EPYC).", "r²SCAN single point with density of states (6 atoms, 288 k-points, 2,304-point k-mesh for the density of states): 15 s on 4 vCPUs (AMD EPYC).", "r²SCAN+SOC single point with density of states (6 atoms, 288 k-points, 2,304-point k-mesh for the density of states): 26 s on 16 vCPUs (AMD EPYC).", "Together these used 32 vCPU-minutes."]}}